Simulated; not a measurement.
{"formula": "CeScSi3", "space_group": "Cmcm", "property": "plasma frequency and Fermi velocity", "method": {"name": "r²SCAN", "program": "The DFT code and BoltzTraP2 26.3.1", "known_error": "In our tests on 28 metals, its plasma frequencies missed the measured ones by 13% in the median and were mostly too high, most of all in the magnets Fe and FeSn, at 1.7 and 2.6 times the measured."}, "notes": ["BoltzTraP2 interpolated the bands from 9471 irreducible k-points. The sums over the Fermi surface are at 300 K, without spin–orbit coupling. The plasma frequency is Drude's, unscreened. All electrons are taken to have one mean free path λ, which isn't calculated. Correlations that make electrons heavier are left out.", "These are the figures of the magnetic order that is given, and can change much with that order.", "Where Ce's 4f states lie at the Fermi level, their correlation can make the real velocity and plasma frequency far lower.", "The remaining notes are on the crystal's structure and ground state.", "r²SCAN leaves the 4f electron of trivalent Ce at the Fermi level, which can make an insulator a metal. A partly filled 4f shell has several states in r²SCAN, and a calculation can end in one that is up to 0.1 eV per atom above the lowest.", "r²SCAN can give a metal moments that are too large, or that the real one lacks, and can choose the wrong order."], "caution": "The crystal's structure or ground state is in some doubt; see the notes after the results.", "structure": {"cell": {"a": 4.127, "b": 24.176, "c": 3.876}, "sites": [["Ce", "4c", 0, 0.0735, 0.25], ["Sc", "4c", 0, 0.7964, 0.25], ["Si", "4c", 0, 0.3759, 0.25], ["Si", "4c", 0, 0.4736, 0.25], ["Si", "4c", 0, 0.6834, 0.25]], "relaxed_in": "r²SCAN", "starting_structure": "a calculated one from the Alexandria database"}, "values": {"plasma_frequency_eV": 1.88, "rms_fermi_velocity_1e5_m_per_s": 1.93, "resistivity_times_mean_free_path_1e-16_ohm_m2": 30.9, "lowest_plasma_frequency_eV": 1.4, "highest_plasma_frequency_eV": 2.51, "resistivity_times_mean_free_path_along_best_axis_1e-16_ohm_m2": 18.9, "resistivity_times_mean_free_path_along_worst_axis_1e-16_ohm_m2": 48.7}, "ground_state": {"method": "r²SCAN", "program": "dft", "energy_above_hull_meV_per_atom": 23, "magnetic_order": "antiferromagnetic"}, "notes_on_the_results": {"notes": ["The plasma frequency is 2.51 eV along c, 1.52 along b and 1.40 along a, with a root mean square of 1.88. On their own k-mesh, these sums have 0.70 states per eV and atom at the Fermi level.", "The resistivity times λ is 18.9 × 10⁻¹⁶ Ω m² along c, 42.4 along b and 48.7 along a, with a harmonic mean of 30.9.", "The remaining notes are on the crystal's structure and ground state.", "In its magnetic order, a distortion strains the crystal by up to 0.3%, which is averaged out in the structure that is given."]}, "run_times": {"this_property": ["r²SCAN single point with band energies, 33 runs (20 atoms, 288 k-points, spin-polarised): from 1.8 min (bands at 180 k-points) to 11 min (bands at 555 k-points) on 16 vCPUs (Intel Xeon), summing to 1.8 h.", "BoltzTraP2, band interpolation and Boltzmann transport, 4 runs (20 atoms): from 5 s (26 bands, 64 irreducible k-points) to 19 s (28 bands, 1,152 irreducible k-points) on 4 vCPUs (AMD EPYC), summing to 38 s.", "BoltzTraP2, band interpolation and Boltzmann transport, 2 runs (20 atoms, 28 bands): 25 s (3,326 irreducible k-points) and 4.2 min (9,471 irreducible k-points) on 32 vCPUs (AMD EPYC).", "Together these used 31 vCPU-hours."]}}